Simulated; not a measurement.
{"formula": "BaPd2F6", "space_group": "I4/mmm", "property": "altermagnetism and spin splitting", "method": {"name": "r²SCAN", "program": "dft", "known_error": "Its classing of a given order agreed with a second analysis for all 137 antiferromagnets in our tests, so it is as sure as the calculated order and structure."}, "notes": ["In the calculated order, spins are opposed in half of the Pd–Pd pairs at 3.20 Å and in all at 4.53 Å. The real crystal's pattern can be another.", "The remaining notes are on the crystal's structure and ground state.", "r²SCAN can choose the wrong magnetic order, or give one to a crystal that really has none."], "caution": "The crystal's structure or ground state is in some doubt; see the notes after the results.", "structure": {"cell": {"a": 4.531, "c": 13.973}, "sites": [["Ba", "2a", 0, 0, 0], ["Pd", "4d", 0, 0.5, 0.25], ["F", "4e", 0, 0, 0.2457], ["F", "8g", 0, 0.5, 0.1035]], "relaxed_in": "r²SCAN", "starting_structure": "a calculated one from the Alexandria database"}, "values": {"is_altermagnet": false, "largest_spin_moment_within_a_sphere_μB": 1.17}, "ground_state": {"method": "r²SCAN", "program": "dft", "energy_above_hull_meV_per_atom": 72, "magnetic_order": "antiferromagnetic"}, "notes_on_the_results": {"notes": ["It isn't an altermagnet, since a translation takes one spin's atoms to the other's, which makes the two spins' bands the same at every k-point. None of the orders that were searched is one.", "The remaining notes are on the crystal's structure and ground state.", "Without a U, the gap in r²SCAN of a compound with moments on an open d shell can be several times too narrow."]}}